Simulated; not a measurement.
{"material": "amorphous Mg₀.₆Si₀.₄O₁.₀₂N₀.₂₅ on 4H-SiC", "family": "amorphous insulators on GaN and silicon carbide", "design": {"channel": "4H-SiC", "host": "Mg", "guest": "Si", "share": 0.4, "nitrogen": 0.2}, "what": "one cell of amorphous Mg₀.₆Si₀.₄O₁.₀₂N₀.₂₅", "formula": "Mg33N14O56Si22", "method": "Quenched from the melt with the learned potential PET-MAD, which also gave the vibrations, and relaxed with its cell in r²SCAN (our DFT code). The gap with vibrations is from one snapshot, so its difference from the gap at rest is noisy. A gap is at Γ. It passes over one filled level for every 20 anions, and up to as many empty ones that are spread over fewer than ten atoms. The optical permittivity is from r²SCAN in VASP.", "check_against_measurements": {"summary": "Barriers for holes were compared with 18 photoemission values from three groups, mostly of simple oxides on GaN. A change of insulator within one group's values was 0.63 eV off, against 1.03 eV for predicting no change, but among the metal oxides alone it was hardly better than predicting no change. Barriers for electrons failed the same check (1.6 eV off, no better than no change), and oxynitrides, the interface's own dipole and the other properties are unchecked.", "properties": {"barrier for holes": {"bar": "missed, with an error in a change of 0.63 eV, where 0.5 was allowed and predicting no change gives 1.03", "least_change_taken_as_resolved": "0.65 eV"}}, "failed": {"barrier for electrons": "an error in a change of 1.63 eV, against a bar of 0.50 and 1.60 for predicting no change"}}, "known_limit": "Against 12 measured cases on GaN and SiC, ten of this method's conduction edges were within about 0.8 eV, as often high as low. MgO's was about 3 eV too low, and that of an oxide of Al and Ti 1.5 eV too high. So a change in the barrier for electrons between insulators was no better than predicting none.", "caveats": ["By our own rule, a cell is partly crystallised if its cations' strongest Bragg peak is over half a perfect crystal's. Glassy ones have 0.15 to 0.4 of it, and some lie between.", "The hybrid's gaps of these glasses can miss those of real films by about 2 eV either way. Silica's is 9.9 eV against a measured 8.9 (Afanas'ev and Stesmans, 2000), and MgO's barriers on GaN are 2.3 eV for holes and 0.1 for electrons, against a measured 1.2 and 2.8 (Supardan and colleagues, 2019)."], "quench_ps": 13.8, "partly_crystallised": false, "density_g_cm3": 2.817, "optical_permittivity_zz": 2.823, "gap_ev": {"r2scan": 3.745, "hse06": 4.645, "dielectric_dependent_pbe0": 6.301, "dielectric_dependent_pbe0_with_vibrations": 6.149}, "cations": {"Mg": {"anions_around": 4.818, "median_bond_angstrom": 2.066}, "Si": {"anions_around": 4.045, "median_bond_angstrom": 1.669}}, "largest_force_left_ev_angstrom": 0.037, "structure_from_learned_potential": {"lattice_angstrom": [[11.409, 0.0, 0.0], [0.0, 11.409, 0.0], [0.0, 0.0, 11.409]], "sites_fractional": [["O", 0.8199, 0.9765, 0.5497], ["O", 0.1892, 0.5371, 0.1088], ["O", 0.6178, 0.5631, 0.4458], ["O", 0.2569, 0.2981, 0.3281], ["Mg", 0.4359, 0.9513, 0.4668], ["Si", 0.012, 0.2792, 0.1395], ["Mg", 0.8666, 0.0239, 0.1352], ["Mg", 0.9378, 0.8282, 0.9267], ["O", 0.3513, 0.3755, 0.0427], ["O", 0.8783, 0.755, 0.2366], ["Si", 0.3052, 0.5094, 0.0305], ["Si", 0.6993, 0.2941, 0.5892], ["Si", 0.7729, 0.2523, 0.0776], ["O", 0.0788, 0.6926, 0.6379], ["O", 0.9091, 0.816, 0.7428], ["O", 0.213, 0.1411, 0.6748], ["O", 0.1586, 0.4609, 0.4462], ["Mg", 0.3974, 0.6168, 0.8366], ["Mg", 0.2697, 0.6398, 0.2239], ["Mg", 0.3709, 0.9823, 0.1714], ["O", 0.2572, 0.5361, 0.8977], ["Si", 0.8546, 0.0905, 0.8679], ["Mg", 0.8855, 0.4781, 0.9625], ["Mg", 0.1332, 0.8234, 0.5283], ["N", 0.21, 0.9846, 0.063], ["Mg", 0.1199, 0.827, 0.1607], ["Mg", 0.1093, 0.6157, 0.9551], ["Mg", 0.5733, 0.1269, 0.2833], ["O", 0.4915, 0.475, 0.8106], ["O", 0.0053, 0.4041, 0.6578], ["O", 0.2839, 0.9076, 0.5499], ["N", 0.7823, 0.7726, 0.0092], ["O", 0.2494, 0.6741, 0.4781], ["Mg", 0.9488, 0.9904, 0.6707], ["O", 0.0442, 0.3545, 0.2711], ["Si", 0.3294, 0.1478, 0.7576], ["O", 0.9789, 0.6157, 0.8457], ["O", 0.7643, 0.2024, 0.4988], ["Mg", 0.5041, 0.3189, 0.1166], ["Si", 0.4068, 0.7596, 0.0657], ["O", 0.3469, 0.1186, 0.4519], ["N", 0.4065, 0.6114, 0.0675], ["O", 0.3529, 0.5296, 0.3232], ["Mg", 0.5572, 0.6412, 0.1979], ["Mg", 0.6054, 0.1126, 0.0146], ["Mg", 0.9357, 0.9632, 0.4115], ["Mg", 0.0661, 0.2379, 0.6545], ["O", 0.3148, 0.7993, 0.1751], ["Si", 0.7082, 0.4538, 0.1866], ["O", 0.3959, 0.1765, 0.1828], ["O", 0.9361, 0.5811, 0.3977], ["O", 0.2768, 0.2016, 0.8808], ["O", 0.4785, 0.2555, 0.359], ["O", 0.0852, 0.2377, 0.4792], ["Si", 0.369, 0.6746, 0.5722], ["O", 0.4858, 0.9817, 0.3001], ["N", 0.3567, 0.8296, 0.9358], ["Si", 0.132, 0.3274, 0.384], ["Mg", 0.4724, 0.4157, 0.6573], ["O", 0.5763, 0.3436, 0.5392], ["Mg", 0.781, 0.5146, 0.4386], ["Mg", 0.4102, 0.3386, 0.8764], ["Si", 0.2055, 0.8803, 0.9537], ["O", 0.3549, 0.7206, 0.704], ["O", 0.9705, 0.1347, 0.7819], ["O", 0.6973, 0.9729, 0.0936], ["O", 0.4568, 0.0286, 0.022], ["Mg", 0.0399, 0.5481, 0.5442], ["O", 0.6166, 0.7522, 0.3308], ["O", 0.9977, 0.8051, 0.4227], ["O", 0.6524, 0.212, 0.1569], ["N", 0.4202, 0.0244, 0.7793], ["N", 0.7457, 0.0424, 0.3362], ["O", 0.7888, 0.4077, 0.5834], ["Si", 0.3453, 0.1848, 0.3211], ["O", 0.0527, 0.9883, 0.54], ["N", 0.1021, 0.7838, 0.9915], ["O", 0.8823, 0.5916, 0.6467], ["Mg", 0.1079, 0.0927, 0.9118], ["Mg", 0.6744, 0.3334, 0.8724], ["O", 0.4709, 0.7485, 0.5032], ["O", 0.1762, 0.9458, 0.8286], ["Mg", 0.6042, 0.0805, 0.7264], ["O", 0.7275, 0.5984, 0.1766], ["O", 0.5662, 0.455, 0.2132], ["N", 0.5469, 0.7958, 0.1009], ["O", 0.7689, 0.4005, 0.3061], ["Si", 0.8283, 0.6862, 0.1183], ["Mg", 0.0401, 0.5113, 0.1813], ["Mg", 0.6303, 0.9012, 0.2549], ["O", 0.5375, 0.2598, 0.9528], ["Si", 0.9666, 0.685, 0.7234], ["Mg", 0.2002, 0.0647, 0.5176], ["Mg", 0.3048, 0.8908, 0.7177], ["Mg", 0.8011, 0.2246, 0.3221], ["O", 0.9311, 0.0053, 0.9595], ["O", 0.7745, 0.0129, 0.7754], ["N", 0.1161, 0.1864, 0.0982], ["Si", 0.9733, 0.7029, 0.333], ["Mg", 0.2893, 0.2077, 0.0505], ["O", 0.6764, 0.2439, 0.7172], ["N", 0.7701, 0.1829, 0.9457], ["Mg", 0.7517, 0.8637, 0.6663], ["N", 0.7487, 0.3977, 0.0563], ["N", 0.5845, 0.0473, 0.5484], ["Si", 0.1379, 0.0582, 0.1698], ["Si", 0.4515, 0.9493, 0.9057], ["O", 0.8171, 0.426, 0.8139], ["Mg", 0.4763, 0.1965, 0.5297], ["Si", 0.8764, 0.4531, 0.6914], ["O", 0.4152, 0.2501, 0.699], ["O", 0.9333, 0.6, 0.0791], ["Si", 0.7171, 0.0539, 0.4828], ["Si", 0.286, 0.5333, 0.4463], ["O", 0.0245, 0.9788, 0.219], ["O", 0.0036, 0.3892, 0.0524], ["Mg", 0.5127, 0.4322, 0.3852], ["Si", 0.6566, 0.8531, 0.0195], ["Si", 0.6064, 0.7049, 0.4633], ["O", 0.5913, 0.8992, 0.8925], ["N", 0.8846, 0.2071, 0.1662], ["O", 0.0946, 0.6768, 0.2593], ["O", 0.2306, 0.0709, 0.2811], ["O", 0.6929, 0.7509, 0.5618], ["N", 0.3806, 0.5229, 0.5577]]}, "structure_after_r2scan": {"lattice_angstrom": [[11.334, 0.022, 0.007], [0.022, 11.504, 0.199], [0.007, 0.199, 11.361]], "sites_fractional": [["O", 0.818, 0.9697, 0.5501], ["O", 0.1926, 0.5392, 0.1074], ["O", 0.6134, 0.5606, 0.4449], ["O", 0.2562, 0.296, 0.3278], ["Mg", 0.4357, 0.9506, 0.4702], ["Si", 0.0141, 0.2812, 0.1372], ["Mg", 0.8655, 0.029, 0.1361], ["Mg", 0.9376, 0.8355, 0.9256], ["O", 0.3526, 0.3774, 0.0426], ["O", 0.8805, 0.7541, 0.2328], ["Si", 0.3093, 0.5114, 0.0295], ["Si", 0.7016, 0.291, 0.5869], ["Si", 0.7725, 0.255, 0.075], ["O", 0.0781, 0.6913, 0.6421], ["O", 0.906, 0.8102, 0.7457], ["O", 0.2112, 0.1442, 0.6735], ["O", 0.1593, 0.4587, 0.4457], ["Mg", 0.4103, 0.6067, 0.8314], ["Mg", 0.2693, 0.6376, 0.2245], ["Mg", 0.37, 0.9789, 0.1736], ["O", 0.2639, 0.5368, 0.8942], ["Si", 0.8555, 0.0963, 0.868], ["Mg", 0.8869, 0.4814, 0.9579], ["Mg", 0.1304, 0.8233, 0.5315], ["N", 0.2052, 0.9808, 0.0677], ["Mg", 0.1147, 0.8266, 0.1597], ["Mg", 0.1137, 0.6177, 0.951], ["Mg", 0.5738, 0.1252, 0.285], ["O", 0.507, 0.4664, 0.8087], ["O", 0.0063, 0.4069, 0.6585], ["O", 0.2826, 0.9049, 0.5548], ["N", 0.7825, 0.7752, 0.0066], ["O", 0.2447, 0.6724, 0.4789], ["Mg", 0.9441, 0.9946, 0.6714], ["O", 0.0446, 0.3552, 0.269], ["Si", 0.3271, 0.1515, 0.7568], ["O", 0.9791, 0.6062, 0.8472], ["O", 0.7677, 0.1986, 0.5012], ["Mg", 0.5051, 0.3178, 0.1164], ["Si", 0.4085, 0.7594, 0.0629], ["O", 0.3465, 0.1156, 0.4538], ["N", 0.4118, 0.6123, 0.0618], ["O", 0.356, 0.5289, 0.3295], ["Mg", 0.5595, 0.6432, 0.202], ["Mg", 0.605, 0.1141, 0.0153], ["Mg", 0.9358, 0.9606, 0.4098], ["Mg", 0.066, 0.2433, 0.6557], ["O", 0.3176, 0.7944, 0.174], ["Si", 0.7084, 0.4544, 0.1833], ["O", 0.3954, 0.1752, 0.1831], ["O", 0.9351, 0.5808, 0.4006], ["O", 0.2747, 0.2037, 0.88], ["O", 0.4778, 0.2533, 0.357], ["O", 0.0814, 0.2384, 0.4801], ["Si", 0.3648, 0.6746, 0.5745], ["O", 0.4862, 0.9799, 0.3019], ["N", 0.3557, 0.8372, 0.9361], ["Si", 0.1317, 0.3281, 0.3838], ["Mg", 0.481, 0.4144, 0.6536], ["O", 0.5786, 0.3404, 0.5324], ["Mg", 0.7787, 0.5122, 0.4334], ["Mg", 0.4071, 0.3388, 0.8735], ["Si", 0.2039, 0.8833, 0.9555], ["O", 0.3601, 0.7204, 0.7063], ["O", 0.971, 0.1419, 0.7809], ["O", 0.6987, 0.9724, 0.0945], ["O", 0.455, 0.0308, 0.0231], ["Mg", 0.043, 0.5504, 0.5463], ["O", 0.623, 0.7521, 0.3326], ["O", 0.9995, 0.8027, 0.4192], ["O", 0.6523, 0.2121, 0.1555], ["N", 0.4189, 0.0302, 0.7783], ["N", 0.745, 0.0446, 0.3371], ["O", 0.7903, 0.405, 0.581], ["Si", 0.344, 0.1826, 0.3211], ["O", 0.0504, 0.9843, 0.5408], ["N", 0.1016, 0.7836, 0.9894], ["O", 0.8793, 0.5918, 0.6477], ["Mg", 0.1062, 0.0955, 0.915], ["Mg", 0.6644, 0.341, 0.8677], ["O", 0.4659, 0.7448, 0.4976], ["O", 0.1747, 0.9535, 0.8304], ["Mg", 0.608, 0.0768, 0.7286], ["O", 0.7281, 0.5982, 0.1769], ["O", 0.5656, 0.4547, 0.2093], ["N", 0.5475, 0.7973, 0.1005], ["O", 0.7678, 0.3991, 0.3051], ["Si", 0.8293, 0.6865, 0.1163], ["Mg", 0.0412, 0.5111, 0.1778], ["Mg", 0.6316, 0.9019, 0.2562], ["O", 0.5333, 0.2591, 0.9536], ["Si", 0.9637, 0.6808, 0.7259], ["Mg", 0.1978, 0.0633, 0.5218], ["Mg", 0.3056, 0.8895, 0.7239], ["Mg", 0.8038, 0.2251, 0.3222], ["O", 0.9336, 0.0103, 0.9614], ["O", 0.7813, 0.0159, 0.776], ["N", 0.1174, 0.1867, 0.0982], ["Si", 0.9743, 0.7012, 0.3326], ["Mg", 0.2902, 0.2122, 0.0505], ["O", 0.6734, 0.2423, 0.7166], ["N", 0.7691, 0.1847, 0.9458], ["Mg", 0.7508, 0.8551, 0.6651], ["N", 0.7477, 0.4001, 0.0538], ["N", 0.584, 0.0464, 0.5508], ["Si", 0.1366, 0.0576, 0.1724], ["Si", 0.45, 0.9557, 0.907], ["O", 0.8145, 0.4245, 0.8126], ["Mg", 0.4752, 0.1946, 0.5307], ["Si", 0.8749, 0.4525, 0.6898], ["O", 0.4113, 0.2553, 0.6964], ["O", 0.9322, 0.5993, 0.0782], ["Si", 0.717, 0.0522, 0.4841], ["Si", 0.2859, 0.533, 0.4521], ["O", 0.0207, 0.9809, 0.2236], ["O", 0.0085, 0.3921, 0.0482], ["Mg", 0.5141, 0.4274, 0.3784], ["Si", 0.658, 0.8566, 0.0196], ["Si", 0.6033, 0.7011, 0.4647], ["O", 0.5921, 0.9091, 0.8925], ["N", 0.8857, 0.2103, 0.1645], ["O", 0.0953, 0.6734, 0.2588], ["O", 0.23, 0.0694, 0.2832], ["O", 0.6845, 0.7435, 0.5685], ["N", 0.3741, 0.5241, 0.5696]]}, "run_times": ["r²SCAN and HSE06 on the channel's crystal in our DFT code (8 atoms): 8 s on 16 vCPUs (Intel Xeon).", "melt, quench and vibrations of the glass with PET-MAD, 6 runs (125 atoms): 2,626 to 3,524 s each on 4 vCPUs (AMD EPYC).", "r²SCAN relaxation of the glass in our DFT code, 6 runs (125 atoms): 134 to 455 s each on 16 vCPUs (AMD EPYC, Intel Xeon).", "levels of the glass in our DFT code, once with HSE06 and twice with dielectric-dependent PBE0, 6 runs (125 atoms): 234 to 472 s each on 16 vCPUs (AMD EPYC, Intel Xeon).", "melt and quench of the insulator on the channel with PET-MAD, 10 runs (299 atoms): 787 to 2,146 s each on 16 vCPUs (AMD EPYC, Intel Xeon).", "r²SCAN relaxation of the stack in our DFT code, 10 runs (395 atoms): 208 to 486 s each on 16 vCPUs (Intel Xeon)."]}